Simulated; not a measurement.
{"formula": "Ba4Nb3VO12", "space_group": "Im-3m", "property": "optical response and colour of a metal", "method": {"name": "r²SCAN+U (U = 1 eV on V)", "program": "dft", "known_error": "In our tests on 21 metals, its reflectance near 633 nm missed the measured one by 4 percentage points in the median, but by 19 to 28 in copper, TiN and AuAl₂, and in an earlier test by 38 in VN."}, "notes": ["The spectrum is that of independent particles, without local fields or spin–orbit coupling. The free electrons' damping isn't calculated, but taken as 0.1 eV. The transitions between bands are smeared by 0.1 eV, and their lifetimes, which would smooth peaks and dips, are left out.", "A reflectance is a flat surface's at normal incidence, and the colour is that of its mirror reflection in daylight. They and ε are means over polarisations. The film is free-standing and has that mean ε, and the sunlight is AM1.5G. The sphere is far smaller than the wavelength, and a value for a range is a mean over photon energy. The dip is the lowest clear local minimum from 390 to 750 nm, and its place is only rough.", "These are the figures of the magnetic order that is given, and can change much with that order. The plasma energy and colour can be far off if the moments are false.", "The lowest plasmon is taken as the first energy at which ε₁ rises through zero with an ε₂ under 2, or under 5 if that zero is sharp. The strongest peak of energy loss can lie far higher.", "The remaining notes are on the crystal's structure and ground state.", "r²SCAN+U can choose the wrong magnetic order, or give one to a crystal that really has none."], "caution": "The crystal's structure or ground state is in some doubt; see the notes after the results.", "values": {"unscreened_plasma_energy_of_free_electrons_eV": 2.03, "lowest_plasmon_eV": 0.69, "interband_onset_eV": null, "width_of_clear_window_above_plasmon_eV": 0.34, "reflectance_percent": {"450 nm": 8, "550 nm": 4, "633 nm": 13, "650 nm": 13}, "permittivity_at_633_nm": {"ε1": 0.92, "ε2": 2.1}, "dip_in_reflectance": {"wavelength_nm": 540, "reflectance_percent": 4}, "interband_ε2": {"0.5 eV": 0.57, "0.75 eV": 0.01, "1 eV": 0.44, "1.25 eV": 20, "1.5 eV": 7.3, "2 eV": 1.9, "3 eV": 0.14, "5 eV": 4.5}, "colour_CIELAB": {"L*": 31, "a*": 21, "b*": -6, "C*": 22}, "sunlight_absorbed_by_an_opaque_piece_percent": 72, "daylight_through_a_10_nm_film_percent": 89, "absorption_of_a_small_sphere_in_water_um2_per_um3": {"400 to 700 nm": 8.2, "700 to 1350 nm": 16}, "mean_interband_ε2_from_800_to_2500_nm": 6.2}, "structure": {"cell": {"a": 8.178}, "sites": [["Ba", "8c", 0.25, 0.25, 0.25], ["Nb", "6b", 0, 0.5, 0.5], ["V", "2a", 0, 0, 0], ["O", "12d", 0.25, 0, 0.5], ["O", "12e", 0.2583, 0, 0]], "relaxed_in": "r²SCAN+U (U = 1 eV on V)", "starting_structure": "a calculated one from the Alexandria database"}, "ground_state": {"method": "r²SCAN+U", "program": "dft", "energy_above_hull_meV_per_atom": 15, "magnetic_order": "ferromagnetic", "kind_of_order_is_decided_in_this_method": false}, "notes_on_the_results": {"notes": ["With the transitions between bands, the lowest plasmon lies at 0.69 eV, where the mean ε₁ rises through zero and ε₂, with the free electrons' part, is 1.3.", "Up to 8 eV, the mean ε₂ of the transitions between bands has local peaks of 23 at 1.3 eV and 6.6 at 5.4 eV. It is already over 1 at 0.3 eV, the lowest energy that is looked at, so no onset is given. But it falls under 1 higher up. Counting only energies below 5 eV, it stays there longest from 2.23 eV, and that stretch ends at 4.13 eV. It stays under 1 from the plasmon up to 1.03 eV, which is a clear window of 0.34 eV.", "Between 0.5 and 5 eV, a small sphere of it in water absorbs with its most prominent peak at 1.64 eV, where its cross-section for each volume is 59 μm² per μm³ and ε is −2.7 + 2.7i. The sphere's plasmon needs ε₁ near −3.5 and a small ε₂.", "The remaining notes are on the crystal's structure and ground state.", "The magnetic order is undecided, since the lowest states are too close to rank with confidence.", "The V ions lie on a symmetry axis and, by a rough count from the net moment, may have their d level partly filled. Uniform strains that split it led to no clearly lower state, but no run started from a Jahn–Teller distortion that alternates from ion to ion. So r²SCAN+U could have missed a gap that needs such a distortion, or an order of the orbitals or charges.", "The crystal comes out as a metal with its U, which suits insulators: a U favours moments, and an order of charges or orbitals that would open a gap can be missed."]}, "run_times": {"this_property": ["r²SCAN+U single point with independent-particle optics (20 atoms, 8×8×8 k-mesh, 208 bands, k·p interpolation between the k-points, spin-polarised): 58 s on 16 vCPUs (AMD EPYC)."]}}